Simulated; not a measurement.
{"formula": "Ca2RhIrO6", "space_group": "C2/m", "property": "band gap", "method": {"name": "HSE06, without phonons or spin–orbit coupling", "program": "dft", "known_error": "In our tests HSE06 and r²SCAN disagreed on which magnets are half-metals, as on Co₂MnSi and Co₂FeSi, and we have no test of one spin's gap against measurement."}, "notes": ["HSE06 exaggerates a metal's splitting of the spins, and can make a half-metal of one that really has no such gap, or no moments.", "The calculation keeps the crystal's symmetry, so it could miss a gap that needs orbitals or charges to order, or atoms to pair.", "Spin–orbit coupling, which is left out, can open a gap in a partly filled 4d or 5d shell.", "An atomic sphere holds only a third to three quarters of a 4d or 5d ion's spin.", "The remaining notes are on the crystal's structure and ground state.", "Without a U, r²SCAN can turn an insulating oxide or halide with moments into a metal.", "The magnetic orders were compared without spin–orbit coupling, which is strong on Rh and Ir, and can change which is lowest.", "r²SCAN can give a metal moments that are too large, or that the real one lacks, and can choose the wrong order."], "caution": "The crystal's structure or ground state is in some doubt; see the notes after the results.", "values": {"band_gap_eV": 0.0, "gap_of_one_spin_eV": 3.62, "sizes_of_the_largest_moments_within_atomic_spheres_μB": {"Ir": 0.61, "Rh": 0.34, "O": 0.16}}, "structure": {"cell": {"a": 9.786, "b": 3.139, "c": 7.299, "beta": 90.09}, "sites": [["Ca", "4i", 0.2491, 0, 0.2427], ["Rh", "2a", 0, 0, 0], ["Ir", "2c", 0, 0, 0.5], ["O", "4i", 0.0772, 0, 0.7465], ["O", "4i", 0.3728, 0, 0.9492], ["O", "4i", 0.375, 0, 0.5526]], "relaxed_in": "r²SCAN", "starting_structure": "a calculated one from the Materials Project"}, "ground_state": {"method": "r²SCAN", "program": "dft", "energy_above_hull_meV_per_atom": 5, "band_gap_eV": 0.0, "band_gap_with_spin_orbit_eV": 0.0, "magnetic_order": "ferromagnetic", "kind_of_order_is_decided_in_this_method": false}, "notes_on_the_results": {"notes": ["The valence and conduction bands overlap, by at least 0.10 eV.", "It is a half-metal in HSE06: the majority spin has a gap of 3.62 eV, with the Fermi level about 0.8 eV above the gap's lower edge.", "In r²SCAN it is a half-metal too.", "The remaining notes are on the crystal's structure and ground state.", "The magnetic order is undecided, since the lowest states are too close to rank with confidence.", "Spin–orbit coupling takes the ground state's density of states at the Fermi level from 0.23 to 0.28 per eV per atom."]}, "run_times": {"this_property": ["HSE06 single point with band energies, 2 runs (10 atoms, 144 k-points, bands at 13 k-points, spin-polarised): 2.8 to 3.5 min each on 16 vCPUs (AMD EPYC).", "PBEsol+U single point, 6 runs (10 atoms, 24 k-points, spin-polarised): 4 to 8 s each on 4 vCPUs, summing to 31 s.", "PBEsol+U search for the lowest filling of the orbitals (10 atoms, 24 k-points, spin-polarised, light settings): 5 s on 4 vCPUs (AMD EPYC 9R45).", "Together these used 1.7 vCPU-hours."]}}